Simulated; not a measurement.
{"formula": "BaCoSiO4", "space_group": "P6_3", "property": "band gap", "method": {"name": "HSE06, without phonons or spin–orbit coupling", "program": "dft", "known_error": "In our tests on 44 magnetic insulators of 3d metals, HSE06 missed the measured gap, mostly an edge of absorption, by 0.7 eV on average, and was usually too wide."}, "notes": ["Excitations within a partly filled d shell can absorb light far below this gap.", "The remaining notes are on the crystal's structure and ground state.", "r²SCAN+U can choose the wrong magnetic order, or give one to a crystal that really has none."], "caution": "The crystal's structure or ground state is in some doubt; see the notes after the results.", "structure": {"cell": {"a": 9.136, "c": 8.683}, "sites": [["Ba", "2a", 0, 0, 0], ["Ba", "2b", "1/3", "2/3", 0.0322], ["Ba", "2b", "1/3", "2/3", 0.538], ["Co", "6c", 0.0132, 0.3279, 0.2219], ["Si", "6c", 0.013, 0.3414, 0.8245], ["O", "6c", 0.0729, 0.3468, 1.0028], ["O", "6c", 0.0852, 0.2367, 0.7289], ["O", "6c", 0.0951, 0.5371, 0.7673], ["O", "6c", 0.1929, 0.7592, 0.3119]], "relaxed_in": "r²SCAN+U (U = 2.3 eV on Co)", "starting_structure": "a calculated one from the Materials Project"}, "values": {"band_gap_eV": 4.46, "gap_type": "direct", "valence_top_at": "Γ", "conduction_bottom_at": "Γ", "least_direct_gap_eV": 4.46, "sizes_of_the_largest_moments_within_atomic_spheres_μB": {"Co": 2.51}}, "ground_state": {"method": "r²SCAN+U", "program": "dft", "energy_above_hull_meV_per_atom": 17, "band_gap_eV": 3.6, "magnetic_order": "antiferromagnetic", "kind_of_order_is_decided_in_this_method": false}, "notes_on_the_results": {"notes": ["The remaining notes are on the crystal's structure and ground state.", "The magnetic order is undecided, since the lowest states are too close to rank with confidence."]}, "run_times": {"this_property": ["HSE06 single point with band energies (42 atoms, 12 k-points, bands at 5 k-points, spin-polarised): 2.8 min on 32 vCPUs (AMD EPYC)."]}}